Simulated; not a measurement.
{"formula": "Cs2MnInCl6", "space_group": "R-3m", "property": "band gap", "method": {"name": "HSE06, without phonons or spin–orbit coupling", "program": "dft", "known_error": "We have no test on such magnets, and in our tests on 44 magnetic insulators of 3d metals HSE06 missed the measured gap by 0.7 eV on average."}, "notes": ["Whether the gap is direct is judged in the zone of the magnetic cell, which is twice as large as the crystal's primitive cell and folds its bands.", "HSE06 can hold up moments and open a false gap in a compound that is really a metal, as many with one d electron or a mixed valence are.", "HSE06 with spin–orbit coupling isn't set up here for magnets.", "Spin–orbit coupling, which is left out, may change this gap.", "The remaining notes are on the crystal's structure and ground state.", "r²SCAN+U+rVV10 can choose the wrong magnetic order, or give one to a crystal that really has none."], "caution": "The crystal's structure or ground state is in some doubt; see the notes after the results.", "values": {"band_gap_eV": 0.81, "gap_type": "indirect", "least_direct_gap_eV": 1.71, "band_gap_with_spin_orbit_eV": null, "sizes_of_the_largest_moments_within_atomic_spheres_μB": {"Mn": 4.38}}, "structure": {"cell": {"a": 7.38, "c": 37.457}, "sites": [["Cs", "6c", 0, 0, 0.1245], ["Cs", "6c", 0, 0, 0.3729], ["Mn", "6c", 0, 0, 0.2483], ["In", "3a", 0, 0, 0], ["In", "3b", 0, 0, 0.5], ["Cl", "18h", 0.1596, 0.8404, 0.7178], ["Cl", "18h", 0.1643, 0.8357, 0.4616]], "relaxed_in": "r²SCAN+U+rVV10 (U = 1.7 eV on Mn)", "starting_structure": "a calculated one from the Alexandria database"}, "ground_state": {"method": "r²SCAN+U+rVV10", "program": "dft", "energy_above_hull_meV_per_atom": 53, "band_gap_eV": 0.36, "magnetic_order": "antiferromagnetic"}, "notes_on_the_results": {"notes": ["The remaining notes are on the crystal's structure and ground state.", "The crystal's relaxation began in space group Fm-3m with 10 atoms in the primitive cell, and didn't keep that symmetry.", "Against the structure on which the magnetic orders were first compared, the lowest one's relaxation strains the crystal by up to 3.4% and shifts atoms by up to 0.29 Å."]}, "run_times": {"this_property": ["HSE06 single point with band energies, 2 runs (40 atoms, 16 k-points, spin-polarised): 96 s (bands at 1 k-point) and 3.2 min (bands at 2 k-points) on 32 vCPUs (Intel Xeon).", "PBEsol+U single point, 2 runs (40 atoms, 4 k-points, spin-polarised): 12 to 15 s each on 4 vCPUs (Intel Xeon).", "PBEsol+U search for the lowest filling of the orbitals (40 atoms, 4 k-points, spin-polarised, light settings): 54 s on 4 vCPUs (Intel Xeon).", "Together these used 2.6 vCPU-hours."]}}